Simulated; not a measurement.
{"formula": "NaAgMn2Cl6", "space_group": "R3", "property": "band gap", "method": {"name": "HSE06, without phonons or spin–orbit coupling", "program": "dft"}, "notes": ["The least direct gap is taken within one spin.", "HSE06's band edges were sought on its k-mesh, at points where the ground state's bands lie at or near their edges, and where its own levels pointed to a narrower gap. So a place that symmetry doesn't fix is usually taken from those bands, and is only rough.", "Excitations within a partly filled d shell can absorb light far below this gap.", "Coordinates of k are in the reciprocal axes of the conventional cell.", "The remaining notes are on the crystal's structure and ground state.", "r²SCAN+U can choose the wrong magnetic order, or give one to a crystal that really has none."], "structure": {"cell": {"a": 6.692, "c": 17.576}, "sites": [["Na", "3a", 0, 0, 0], ["Ag", "3a", 0, 0, 0.4892], ["Mn", "3a", 0, 0, 0.205], ["Mn", "3a", 0, 0, 0.7015], ["Cl", "9b", 0.048, 0.3415, 0.7796], ["Cl", "9b", 0.0501, 0.7076, 0.2791]], "relaxed_in": "r²SCAN+U (U = 1.7 eV on Mn)", "starting_structure": "a calculated one from the Alexandria database"}, "values": {"band_gap_eV": 4.76, "gap_type": "indirect", "valence_top_at": "near k = (0, 0, 0.7)", "conduction_bottom_at": "Γ", "least_direct_gap_eV": 4.87, "least_direct_gap_at": "Γ", "sizes_of_the_largest_moments_within_atomic_spheres_μB": {"Mn": 4.5}}, "ground_state": {"method": "r²SCAN+U", "program": "dft", "energy_above_hull_meV_per_atom": 20, "band_gap_eV": 3.86, "magnetic_order": "ferrimagnetic"}, "notes_on_the_results": {"notes": ["At their nearest, the two edges' k-points lie 0.25 Å⁻¹ apart.", "Both edges belong to the spin of the negative moments.", "The remaining notes are on the crystal's structure and ground state.", "Its opposed Mn moments are equal, as in an antiferromagnet, and it counts as ferrimagnetic only because no symmetry relates their sites."], "on_the_method": {"known_error": "We have no test on such salts of divalent manganese, and in our tests on ten ionic halides without moments, to which it gave 4 to 6 eV, HSE06 was 1.1 to 2.6 eV narrower than the measured band gap."}}, "run_times": {"this_property": ["HSE06 single point with band energies (10 atoms, 3×3×3 k-mesh, bands at 4 k-points, spin-polarised): 34 s on 16 vCPUs (Intel Xeon)."]}}